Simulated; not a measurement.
{"film": "amorphous InGaZnO₄", "defect": "one added H", "method": "Plane-wave PAW DFT in VASP 6.6.1, with the potentials In_d, Ga_d_GW, Zn, O and H, at 450 eV, in a periodic amorphous cell of about 72 metal atoms, made self-consistent at the one k-point (¼, ¼, ¼). Each run begins with a rough one in PBEsol, which in a charged cell gives a BRMIX warning, as it starts from neutral atoms. Every run is a single point at a structure that r²SCAN relaxed in our DFT code, in a cell that a learned potential had quenched. A defect's structure is a minimum from a search about one site. It needn't be the lowest there, nor its charge the stable one. The cell has one defect for about 100 O, and a uniform background cancels any charge. Its O are matched to the perfect film's by the least movement, which also names any vacant site, and a distance from the defect is from the nearest of that site and its H. r²SCAN and LAK are meta-GGAs, and HSE06 is a screened hybrid. A quadrupole coupling, as NMR sees it, is C_Q = eQV_zz/h, where V_zz is the largest principal value in size of the electric field gradient at the nucleus, with the atoms at rest and no spin. η is that tensor's asymmetry, from 0 to 1, and near 1 the sign of C_Q means little. Q is 2.85783 for ²H, −25.58 for ¹⁷O, 772 for ¹¹⁵In, 107 for ⁷¹Ga and 122 for ⁶⁷Zn, in mb (Pyykkö, Mol. Phys. 116, 1328, 2018), the last good to 8%. The cores are frozen, so their polarisation is left out. The atoms described are any H, any hydroxyl's O, the nearest metal to any H on metal and, where electrons are trapped, the nearby metal or pair of metals whose spheres gain most s electrons in r²SCAN. Beside an H, those must also match the metals that hold the electrons in our DFT code. If that leaves no O or no metal, the most changed one is added, which is that within 4 Å whose 1s level the defect moves most, up or down. In, Ga and Zn count as bonded to O within 2.65, 2.35 and 2.5 Å, and to H within 2.45, 2.2 and 2.25, and H to O within 1.3.", "film's_making": "The film is modelled by 8 cubic, periodic and stoichiometric cells of 168 atoms, with no surface and no hydrogen of their own. A learned potential cooled each from a melt, at 10 K/ps from 1,900 to 700 K, at no pressure. r²SCAN relaxed the cells to zero pressure, though a cube keeps a shear stress of about 1 GPa, and aged them: it put a vacancy (neutral, and +2) or a proton at each O, or a hydride beside each metal atom, relaxed, undid that and relaxed again, and kept any form that was over 0.04 eV lower with no O–O or metal–metal bond. A wider search can still find lower ones. A sputtered or ALD film isn't made so, and its structure may differ.", "known_errors": "Against PySCF's r²SCAN with all electrons in 11 small molecules, the gradients at In, Ga and Zn were on average 10 to 12% too small with the usual potentials, and 2 to 4% with semicore ones, which free the next s and p shells. With either they were about 4% too small at O, and 3% too large at H. In four cells of amorphous InGaZnO₄, semicore potentials raised In's by 10%, Ga's by 9% and Zn's by 4%. No value here is corrected for that. In five defects' cells with the usual potentials, a cutoff of 600 eV or four k-points moved an element's in r²SCAN by under 1% on average. No larger cell was tried, and no second code has repeated a film.", "lab_check": "Against seven measured couplings of Zn, Ga and O in crystalline oxides and hydroxides, r²SCAN's median miss was 20%, which misses our bar of 15%, LAK's 20% and HSE06's 18%. r²SCAN's were 20 to 26% too small at three Ga, 43% at the one Zn, and up to 17% too large at three O. With semicore potentials, which we tried afterwards, its median miss was 18%. We found none at In or H, or in a film.", "series": "Quadrupole couplings: added H atoms in amorphous InGaZnO₄", "cell": {"name": "cell 7, site 124", "atoms_with_no_defect": "In24 Ga24 Zn24 O96", "side_Å": 12.85, "film's_density_g/cm³": 5.84}, "charge": "−1", "hydrogen_is": "H on metal", "atoms_within_4_Å_of_the_defect_or_described_below,_by_their_numbers_in_this_cell,_xyz_in_Å": "H 168: 0.00 0.00 0.00; In 12: -1.26 0.66 -1.24; In 16: 0.50 -0.99 1.54; O 116: -1.33 2.32 0.16; O 111: 2.33 1.42 0.14; O 152: 2.31 -1.41 0.41; Ga 43: 2.63 -0.09 -0.88; Ga 25: -1.84 1.29 1.65; O 109: -0.99 -1.21 -2.33; O 157: -0.19 -2.76 0.50; O 133: -2.80 0.13 0.39; O 73: -1.37 -0.37 2.45; O 79: 1.51 -0.17 -2.39; Zn 58: -1.07 -2.82 -1.16; O 124: 1.50 0.35 2.89; O 103: -0.45 2.11 -2.60; O 123: -0.59 2.26 2.77; Ga 36: 2.73 1.39 1.94; Ga 44: 0.77 -1.78 -3.13; Ga 42: 1.22 1.52 -3.15; Zn 56: -0.19 3.58 1.15; Zn 52: -3.09 -1.43 1.74; O 107: 0.88 -3.31 -1.99", "about_this_form": ["This form came from a search for H on metal, which usually isn't the lowest at this charge: in r²SCAN a hydroxyl beside a metal–metal bond is often lower.", "The film doesn't go back once this defect is undone, so its changes include a lasting rearrangement."], "nuclei": [{"nucleus": "²H of atom 168", "is": "an H on metal", "neighbours_(and_how_many_O_each_metal_has)": "In at 1.89 Å (5 O), In at 1.90 Å (5 O); nearest O at 2.68 and 2.73 Å", "C_Q_MHz": {"r²SCAN": 0.069, "LAK": 0.071, "HSE06": 0.071}, "η": {"r²SCAN": 0.14, "LAK": 0.15, "HSE06": 0.14}}, {"nucleus": "¹⁷O of atom 116", "is": "the most changed O within 4 Å", "neighbours_(and_how_many_O_each_metal_has)": "Ga at 1.88 Å (5 O), Zn at 1.96 Å (4 O), In at 2.18 Å (5 O)", "from_the_defect_Å": 2.68, "in_the_perfect_film": "Ga at 1.93 Å (5 O), In at 2.07 Å (5 O), In at 2.18 Å (6 O)", "moved_from_there_Å": 1.85, "in_the_perfect_film_in_r²SCAN": {"C_Q_MHz": 4.33, "η": 0.14}, "C_Q_MHz": {"r²SCAN": 3.51, "LAK": 3.22, "HSE06": 3.71}, "η": {"r²SCAN": 0.24, "LAK": 0.2, "HSE06": 0.24}}, {"nucleus": "¹¹⁵In of atom 12", "is": "the nearest metal to an H on metal", "neighbours": "O at 2.15, 2.18, 2.18, 2.26 and 2.30 Å; H at 1.89 Å; nearest metal Ga at 3.02 Å", "from_the_defect_Å": 1.89, "in_the_perfect_film": "O at 2.07, 2.08, 2.17, 2.20 and 2.26 Å; nearest metal Ga at 3.08 Å", "moved_from_there_Å": 0.25, "in_the_perfect_film_in_r²SCAN": {"C_Q_MHz": -171, "η": 0.24}, "C_Q_MHz": {"r²SCAN": 112, "LAK": 111, "HSE06": 118}, "η": {"r²SCAN": 0.03, "LAK": 0.02, "HSE06": 0.1}}], "other_atoms_within_4_Å": {"columns": "the atom (and its neighbours), its distance from the defect in Å, C_Q in MHz in the perfect film in r²SCAN, the same here in r²SCAN, LAK and HSE06, and η here in r²SCAN", "rows": ["In 16 (5 O and 1 H, was 6 O) 1.90 90 -74 -74 -80 0.62", "O 111 (Ga2Zn) 2.73 6.10 5.00 4.64 5.17 0.57", "O 152 (In2GaZn) 2.74 -1.64 -2.37 -2.31 -2.41 0.17", "Ga 43 (4 O) 2.78 9.4 -11.1 -11.0 -11.4 0.35", "Ga 25 (5 O) 2.79 14.5 11.6 11.5 11.9 0.39", "O 109 (In2GaZn) 2.80 -3.20 -2.27 -2.14 -2.39 0.40", "O 157 (In2GaZn, was InGaZn2) 2.81 -1.14 -1.50 -1.47 1.51 0.97", "O 133 (InGa2Zn) 2.83 -2.45 -2.47 -2.41 -2.52 0.25", "O 73 (In2GaZn) 2.83 -2.95 3.40 3.21 3.57 0.53", "O 79 (Ga3) 2.84 6.16 6.37 6.02 6.54 0.19", "Zn 58 (4 O) 3.23 -28.8 33.0 33.7 33.6 0.71", "O 124 (InGaZn2) 3.27 4.09 4.57 4.37 4.69 0.23", "O 103 (In2Ga) 3.38 4.72 4.22 3.93 4.45 0.21", "O 123 (InGaZn2) 3.62 1.77 -1.71 -1.69 1.72 0.96", "Ga 36 (4 O) 3.62 -14.4 -14.3 -14.3 -15.0 0.30", "Ga 44 (5 O) 3.68 -15.5 -9.5 -9.5 -9.8 0.33", "Ga 42 (4 O) 3.70 8.9 10.4 10.4 10.7 0.55", "Zn 56 (4 O) 3.76 23.5 33.5 34.3 33.8 0.23", "Zn 52 (5 O) 3.82 24.7 18.5 19.0 18.5 0.24", "O 107 (In2GaZn) 3.96 -3.54 -3.44 -3.32 -3.59 0.11"]}, "run_times": ["r²SCAN ground state, with core levels and field gradients, in VASP, 2 runs (168 to 169 atoms): 541 to 753 s each on 16 vCPUs (AMD EPYC).", "LAK ground state, with core levels and field gradients, in VASP (169 atoms): 710 s on 16 vCPUs (AMD EPYC).", "HSE06 ground state, with core levels and field gradients, in VASP (169 atoms): 3,695 s on 16 vCPUs (AMD EPYC)."]}